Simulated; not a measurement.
{"formula": "Pb6O4(BO3)(NO3)", "space_group": "Pmmn", "property": "surface energy and band edges", "of": {"face": "(0 0 1)", "termination": "2 O, with N at 0.61 Å beneath it as cut"}, "method": {"name": "r²SCAN+rVV10 on a slab, with HSE06 for the band edges that are marked so", "program": "dft", "known_error": "In our tests on ten faces, ionisation energies were on average 0.4 eV off in HSE06 and 0.8 in r²SCAN, and up to 1.1 and 1.7 too low (MgO), and seven faces' affinities 0.3 and 0.4 eV off on average, and up to 0.9 and 1.2; the surface energy is untested."}, "notes": ["Layers, chains or molecules can stay where the learned potential left them, with forces under the limit, so the outer atoms' moves are unsure.", "The cut breaks no bond between nearest neighbours.", "The slab is bare and stoichiometric. A learned potential (PET-OMat) chose its cut and starting positions, from which r²SCAN+rVV10 relaxed it, with its middle held. A reconstruction may have been missed.", "The remaining notes are on the crystal's structure and ground state.", "The gap in r²SCAN+rVV10 is typically 20 to 30% too narrow, by our tests."], "structure": {"origin_choice": 2, "cell": {"a": 5.714, "b": 9.388, "c": 11.271}, "sites": [["Pb", "2a", 0.25, 0.25, 0.1324], ["Pb", "2b", 0.25, 0.75, 0.6445], ["Pb", "4e", 0.25, 0.0096, 0.38], ["Pb", "4e", 0.25, 0.0573, 0.8223], ["B", "2a", 0.25, 0.25, 0.5731], ["N", "2b", 0.25, 0.75, 0.0923], ["O", "2a", 0.25, 0.25, 0.4486], ["O", "2b", 0.25, 0.75, 0.205], ["O", "4e", 0.25, 0.1199, 0.6281], ["O", "4e", 0.25, 0.634, 0.0378], ["O", "8g", 0.0024, 0.1023, 0.2449]], "relaxed_in": "r²SCAN+rVV10", "starting_structure": "a measured one from the Crystallography Open Database", "slab": {"atoms": 72, "thickness_A": 22.5, "surface_cell": {"a": 5.71, "b": 9.39, "gamma": 90.0}}}, "values": {"surface_energy_J_per_m2": 0.23, "cleavage_energy_meV_per_A2": 28.7, "ionisation_energy_eV": 5.81, "electron_affinity_eV": 3.43, "ionisation_energy_hse06_eV": 6.13, "electron_affinity_hse06_eV": 2.95, "gap_at_face_eV": 2.39, "tensile_surface_stress_averaged_over_directions_N_per_m": -0.1, "outer_atoms_move_out_from_slab_middle_A": {"O": -0.3}}, "ground_state": {"method": "r²SCAN+rVV10", "program": "dft", "energy_above_hull_meV_per_atom": 0, "magnetic_order": "none"}, "notes_on_the_results": {"notes": ["The values leave out spin–orbit coupling, which takes the crystal's gap from 2.39 to 2.43 eV, and can move both band edges."]}, "run_times": {"this_property": ["The learned potential PET-OMat, first guess at the structure, which DFT may not use (36 atoms): 13 s on 4 vCPUs (AMD EPYC).", "The learned potential PET-OMat, screening and relaxations of candidate slabs, 3 runs (at most 128 atoms): from 2.9 min (1 face) to 21 min (12 faces) on 16 vCPUs (AMD EPYC), summing to 32 min.", "r²SCAN+rVV10 relaxation in a fixed cell, 8 runs (6 k-points, cell with vacuum): from 18 s (36 atoms, 6 steps) to 5.8 min (108 atoms, 13 steps) on 16 vCPUs, summing to 15 min.", "r²SCAN+rVV10 single point, 13 runs: from 13 s (36 atoms, 24 k-points) to 94 s (108 atoms, 8 k-points, cell with vacuum) on 16 vCPUs, summing to 8.2 min.", "r²SCAN+rVV10 single point (36 atoms, 6 k-points, cell with vacuum): 23 s on 4 vCPUs (AMD EPYC).", "r²SCAN+rVV10 single point with band energies, 4 runs (cell with vacuum): from 68 s (72 atoms, 12 k-points, bands at 18 k-points) to 6.3 min (108 atoms, 8 k-points, bands at 22 k-points) on 16 vCPUs, summing to 11 min.", "r²SCAN+rVV10 single point with band energies, 2 runs (36 atoms, bands at 1 k-point): 17 s (16 k-points) and 21 s (18 k-points) on 4 vCPUs.", "HSE06 single point with band energies (36 atoms, 16 k-points, bands at 1 k-point): 19 s on 32 vCPUs (AMD EPYC).", "HSE06 single point, 3 runs (cell with vacuum): from 69 s (36 atoms, 6 k-points) to 4.0 min (72 atoms, 3 k-points) on 16 vCPUs, summing to 7.1 min.", "Together these used 20 vCPU-hours.", "These runs were for 4 cuts of its faces together."]}}